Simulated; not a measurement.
{"material": "amorphous In₃₉Sn₃₅Ga₂₆ oxide", "family": "amorphous oxide semiconductors", "design": {"base": "Ga", "second": "Sn", "second_percent": 35, "third": "In", "third_percent": 39, "fourth": null, "fourth_percent": 0}, "nominal_atomic_percent": {"Ga": 9.72, "In": 14.58, "O": 62.62, "Sn": 13.08}, "method": "One cell of this glass, which learned potentials quenched from the melt and DFT then relaxed. One cell's values scatter about the glass's. Springs kept the hot anions from pairing. So fast a quench leaves more disorder than a real glass has, and the composition may really crystallise or unmix. VASP then calculated the cells in r²SCAN+rVV10 at one k-point, without spin. A cell counts as relaxed if no force is over 0.15 eV/Å. A learned potential proposes how the ions follow a strain or a field, and directions in which it slides are pinned. That can leave one cell's modulus a fifth too high. The moduli are Voigt's averages, an upper bound. Neighbours are counted within 1.32 times the cation's usual distance to its three nearest anions, and their means are over the cations. The mean bond length averages each kind of bond's median. The formation energy is from the elements' crystals and molecules, whose runs had their own cutoff and k-meshes, with no correction. The electrons' responses are plain r²SCAN's. The spectrum is of independent electrons on a finer mesh, with the empty bands raised by HSE06's shift. Tauc's line is fitted where α is 30,000 to 200,000 per cm, and no gap is given where it ends well below the cells' lowest transitions. The index is at 633 nm, from ε∞ in a finite field, with that spectrum's dispersion.", "check_against_measurements": {"summary": "Against measurements on dense films and bulk glasses of oxides and oxynitrides, this method's mean error, and its root-mean-square error in a change, were: density 1% low and 5% (45 cases); Young's modulus 18% low and 21% (29 cases); index 1% high and 3% (34 cases); dielectric constant κ 3% low and 37% (76 cases); Tauc gap 13% low and 23% (31 cases, and 1 with no value). Over amorphous materials of all sorts, they were 1% high and 2% for 50 bond lengths, and 1% high and 13% for 53 coordination numbers. No formation energy or thermal conductivity was compared.", "properties": {"density": {"bar": "met", "least_change_taken_as_resolved": "12%"}, "Young's modulus": {"bar": "missed, with an error in a change of 21% (23% among films), against a bar of 11% and 64% for predicting no change", "least_change_taken_as_resolved": "26%"}, "refractive index": {"bar": "missed, with an error in a change of 4.1% among films, against a bar of 3.5% and 19% for predicting no change", "least_change_taken_as_resolved": "7%"}, "dielectric constant κ": {"bar": "missed, with an error in a change of 37% (45% among films), against a bar of 15% and 90% for predicting no change", "least_change_taken_as_resolved": "57%"}, "mean bond length": {"bar": "missed, with an error in a change of 2.7% among films, against a bar of 2% and 22% for predicting no change", "least_change_taken_as_resolved": "4%"}, "mean coordination number": {"bar": "missed, with an error in a change of 13% (15% among films), against a bar of 10% and 69% for predicting no change", "least_change_taken_as_resolved": "17%"}}}, "atoms_in_the_cell": {"Ga": 10, "In": 14, "O": 62, "Sn": 13}, "density_g_per_cm3": 6.381, "youngs_modulus_gpa": 116.925, "mean_coordination": 5.459, "mean_bond_length_angstrom": 2.061, "formation_energy_ev_per_atom": -1.834, "bulk_modulus_gpa": 118.874, "shear_modulus_gpa": 43.757, "failures": [], "structure_from_the_learned_potential": {"cubic_cell_side_angstrom": 10.816, "positions_angstrom": {"Ga": [[1.631, 0.764, 0.779], [7.339, 1.622, 9.953], [4.598, 5.743, 3.58], [10.621, 8.274, 10.552], [0.031, 5.362, 5.045], [2.93, 2.52, 8.129], [10.532, 1.782, 8.948], [8.458, 0.337, 3.719], [9.482, 0.264, 0.945], [5.077, 2.517, 5.722]], "In": [[10.524, 3.14, 2.391], [4.602, 2.566, 0.246], [8.218, 7.885, 5.409], [5.164, 10.515, 8.295], [9.663, 6.294, 8.031], [6.098, 10.466, 1.261], [5.856, 4.723, 8.474], [3.204, 5.104, 6.436], [2.972, 9.061, 1.554], [8.579, 5.971, 2.422], [7.903, 4.505, 5.841], [5.13, 10.459, 4.507], [8.007, 9.083, 9.091], [2.227, 8.131, 5.354]], "O": [[4.048, 1.522, 4.508], [9.178, 8.736, 7.106], [6.843, 2.623, 5.037], [7.716, 4.686, 3.786], [2.172, 5.706, 8.382], [5.771, 0.785, 6.486], [0.843, 4.198, 1.007], [6.839, 6.362, 6.058], [4.546, 6.335, 7.598], [9.315, 10.092, 2.536], [8.636, 3.842, 1.48], [10.674, 5.307, 3.2], [2.335, 3.066, 6.404], [4.14, 7.866, 0.425], [6.703, 0.618, 3.214], [4.596, 9.865, 2.547], [1.913, 7.649, 2.979], [10.303, 5.045, 9.586], [7.777, 6.112, 0.527], [1.373, 2.962, 3.766], [3.744, 8.832, 8.605], [9.018, 2.072, 3.447], [10.795, 1.503, 1.163], [5.363, 3.057, 2.175], [9.027, 7.643, 3.522], [9.455, 6.127, 6.015], [8.573, 10.751, 5.482], [2.936, 2.003, 1.506], [0.569, 0.48, 4.997], [9.578, 9.829, 10.471], [1.056, 2.984, 8.621], [3.311, 0.731, 8.14], [3.92, 9.249, 5.834], [10.638, 7.312, 1.349], [2.992, 10.567, 0.02], [0.822, 0.547, 9.729], [6.303, 8.796, 7.868], [1.289, 9.397, 7.248], [6.786, 8.819, 0.149], [4.03, 6.763, 5.009], [0.244, 8.695, 4.883], [3.145, 4.969, 2.636], [7.524, 0.372, 8.55], [5.535, 0.805, 10.274], [6.425, 8.835, 4.973], [9.056, 2.472, 9.779], [10.184, 3.736, 5.659], [4.626, 3.429, 7.327], [7.806, 5.402, 8.648], [4.411, 4.133, 4.682], [10.023, 1.184, 7.244], [2.276, 6.04, 0.118], [9.327, 7.553, 9.516], [1.542, 6.12, 5.649], [7.659, 3.157, 7.412], [3.315, 3.444, 9.729], [6.538, 3.346, 10.124], [5.889, 6.452, 2.531], [1.51, 8.352, 9.952], [7.77, 0.954, 0.834], [1.12, 9.968, 1.856], [5.074, 5.857, 10.062]], "Sn": [[5.34, 7.756, 6.341], [1.447, 4.508, 9.888], [5.957, 7.019, 0.624], [1.457, 5.912, 1.946], [3.387, 7.016, 9.472], [8.459, 4.417, 10.314], [2.151, 10.028, 8.98], [10.744, 8.669, 2.91], [0.707, 2.304, 5.58], [3.359, 2.954, 3.231], [7.205, 2.884, 2.978], [10.488, 10.094, 6.337], [7.77, 1.318, 6.726]]}}, "structure_relaxed_by_dft": {"cubic_cell_side_angstrom": 10.799, "positions_angstrom": {"Ga": [[1.641, 0.769, 0.764], [7.322, 1.638, 9.925], [4.623, 5.735, 3.588], [10.604, 8.278, 10.548], [0.023, 5.35, 5.035], [2.93, 2.513, 8.113], [10.511, 1.771, 8.928], [8.425, 0.312, 3.704], [9.464, 0.292, 0.932], [5.07, 2.506, 5.721]], "In": [[10.499, 3.146, 2.388], [4.61, 2.6, 0.248], [8.201, 7.88, 5.406], [5.159, 10.495, 8.295], [9.687, 6.328, 8.02], [6.068, 10.468, 1.25], [5.86, 4.732, 8.451], [3.197, 5.096, 6.429], [2.961, 9.048, 1.565], [8.528, 5.957, 2.434], [7.903, 4.492, 5.874], [5.101, 10.445, 4.504], [8.0, 9.077, 9.079], [2.216, 8.115, 5.324]], "O": [[4.028, 1.52, 4.494], [9.177, 8.704, 7.118], [6.849, 2.593, 5.041], [7.705, 4.667, 3.811], [2.16, 5.697, 8.364], [5.751, 0.76, 6.476], [0.852, 4.184, 1.006], [6.814, 6.344, 6.037], [4.536, 6.325, 7.593], [9.291, 10.071, 2.507], [8.611, 3.83, 1.481], [10.648, 5.302, 3.191], [2.34, 3.062, 6.377], [4.138, 7.852, 0.44], [6.672, 0.628, 3.205], [4.578, 9.857, 2.547], [1.906, 7.64, 2.993], [10.298, 5.042, 9.567], [7.76, 6.095, 0.519], [1.377, 2.965, 3.752], [3.75, 8.806, 8.592], [9.019, 2.049, 3.452], [10.789, 1.521, 1.153], [5.363, 3.077, 2.182], [8.992, 7.637, 3.511], [9.439, 6.125, 6.009], [8.564, 10.694, 5.468], [2.949, 2.004, 1.496], [0.603, 0.465, 5.0], [9.572, 9.847, 10.425], [1.051, 2.976, 8.59], [3.309, 0.721, 8.115], [3.894, 9.239, 5.825], [10.627, 7.293, 1.349], [3.008, 10.536, 0.017], [0.838, 0.548, 9.707], [6.3, 8.774, 7.861], [1.288, 9.372, 7.235], [6.783, 8.821, 0.156], [4.022, 6.757, 5.004], [0.228, 8.693, 4.87], [3.148, 4.976, 2.643], [7.513, 0.366, 8.535], [5.515, 0.828, 10.247], [6.41, 8.834, 4.968], [9.052, 2.477, 9.776], [10.157, 3.715, 5.652], [4.623, 3.411, 7.334], [7.826, 5.384, 8.591], [4.426, 4.127, 4.684], [9.984, 1.159, 7.231], [2.277, 6.03, 0.122], [9.293, 7.532, 9.539], [1.534, 6.114, 5.644], [7.611, 3.121, 7.426], [3.297, 3.438, 9.723], [6.53, 3.369, 10.114], [5.916, 6.449, 2.53], [1.508, 8.326, 9.918], [7.744, 0.974, 0.836], [1.099, 9.945, 1.833], [5.072, 5.841, 10.055]], "Sn": [[5.326, 7.749, 6.335], [1.445, 4.492, 9.874], [5.956, 7.02, 0.619], [1.456, 5.903, 1.945], [3.379, 7.001, 9.467], [8.457, 4.422, 10.29], [2.157, 10.006, 8.96], [10.709, 8.655, 2.899], [0.714, 2.297, 5.554], [3.362, 2.958, 3.222], [7.206, 2.874, 2.98], [10.473, 10.075, 6.332], [7.747, 1.294, 6.702]]}}, "run_times": ["melt and quench on the learned potential PET-MAD-S 1.6 (with VASP's single points, to correct its pressure), 6 runs (99 atoms): 2,706 to 3,963 s each on 16 vCPUs (AMD EPYC).", "r²SCAN+rVV10 relaxation in VASP, 6 runs (99 atoms): 808 to 6,220 s each on 16 vCPUs (AMD EPYC).", "r²SCAN response to a field in VASP, 4 runs (99 atoms): 2,275 to 2,757 s each on 16 vCPUs (AMD EPYC).", "r²SCAN+rVV10 force constants in VASP, 4 runs (99 atoms): 1,350 to 1,923 s each on 16 vCPUs (AMD EPYC).", "r²SCAN+rVV10 elastic constants in VASP, 6 runs (99 atoms): 2,040 to 3,150 s each on 16 vCPUs (AMD EPYC).", "HSE06 levels in VASP, 4 runs (99 atoms): 238 to 502 s each on 16 vCPUs (AMD EPYC, Intel Xeon).", "r²SCAN optical spectrum in VASP, 4 runs (99 atoms): 1,304 to 2,992 s each on 16 vCPUs (AMD EPYC)."]}